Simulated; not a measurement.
{"formula": "ZrTiSe4", "space_group": "P2/m", "property": "Seebeck coefficient against doping and temperature", "of": {"carriers": "holes"}, "method": {"name": "Boltzmann equation at a constant relaxation time, on r²SCAN's bands with spin–orbit coupling and without rVV10", "program": "The DFT code and BoltzTraP2 26.3.1", "known_error": "In our tests on six undoped semimetals at 300 K, it had the wrong sign in four, and missed the measured coefficients by 9 to 177 μV/K. In later tests with the DFT code on ScAs and WSi₂, whose bands overlap by over 1 eV, it had the right signs, and missed their small coefficients by up to 7 μV/K. Our only test on a doped crystal whose bands overlap by over 0.1 eV in r²SCAN was Cu₃SbSe₄, which is really a semiconductor, and there it missed measured coefficients by up to 340 μV/K."}, "notes": ["BoltzTraP2 interpolated the bands from 630 k-points that symmetry leaves distinct, and misses further points near the edges by about 1 meV.", "Each mass is that of one parabolic band with as many holes and the same conductivity or Seebeck coefficient. Those are of the holes alone, and count the undoped crystal's own among them.", "The values without an axis are for grains of all orientations side by side. In so low a symmetry the axes are the conductivity's principal ones, which are found anew at each doping and temperature.", "While one sign of carrier conducts, the coefficient depends on how the relaxation time changes with energy, and not on its length. The second set of values has scattering in proportion to the density of states, which in doped crystals missed measurements by more, nearly always falling short, and sometimes had the wrong sign. Among undoped semimetals it had the measured sign in CoSi, NbP, NbAs, TaAs and ScAs, but on r²SCAN's bands not in Fe₂VAl.", "Doping only moves the Fermi level in the static crystal's bands, which is crude at 10²¹ per cm³. Phonon drag and polarons are left out, and whether the crystal can be so doped or so heated isn't calculated."], "caution": "Some of these results are doubtful; see the notes after them.", "structure": {"cell": {"a": 6.37, "b": 3.675, "c": 6.113, "beta": 90.06}, "sites": [["Zr", "1a", 0, 0, 0], ["Ti", "1e", 0.5, 0.5, 0], ["Se", "2m", 0.3456, 0, 0.248], ["Se", "2n", 0.1787, 0.5, 0.7436]], "relaxed_in": "r²SCAN+rVV10", "starting_structure": "a calculated one from the Materials Project"}, "values": {"net_doping_per_cm3": [1e+18, 1e+19, 1e+20, 1e+21], "seebeck_coefficient_microvolt_per_K": {"300 K": [21, 33, 79, 27], "600 K": [23, 29, 79, 56], "900 K": [23, 26, 57, 81]}, "seebeck_coefficient_with_scattering_by_density_of_states_microvolt_per_K": {"300 K": [64, 62, 30, 8], "600 K": [66, 65, 58, 20], "900 K": [68, 68, 66, 33]}, "seebeck_coefficient_by_axis_microvolt_per_K": {"best conducting": {"300 K": [19, 30, 71, 28], "600 K": [-8, -1, 69, 57], "900 K": [-15, -11, 25, 82]}, "second": {"300 K": [10, 23, 71, 28], "600 K": [17, 22, 57, 57], "900 K": [13, 17, 47, 82]}, "third": {"300 K": [74, 89, 122, 26], "600 K": [130, 133, 148, 53], "900 K": [140, 141, 145, 79]}}, "conductivity_over_relaxation_time_1e18_per_ohm_m_s": {"300 K": [4.6, 4.8, 8.7, 51], "600 K": [9.6, 9.8, 12, 51], "900 K": [17, 17, 18, 50]}, "conductivity_over_relaxation_time_by_axis_1e18_per_ohm_m_s": {"best conducting": {"300 K": [6.3, 6.5, 11, 57], "600 K": [13, 13, 14, 57], "900 K": [21, 21, 22, 56]}, "second": {"300 K": [6.1, 6.3, 11, 56], "600 K": [12, 12, 14, 56], "900 K": [20, 20, 21, 56]}, "third": {"300 K": [1.5, 1.6, 4.3, 41], "600 K": [4.4, 4.5, 6.5, 39], "900 K": [8.4, 8.6, 10, 37]}}, "undoped_seebeck_coefficient_microvolt_per_K": {"300 K": 20, "600 K": 22, "900 K": 22}, "undoped_seebeck_coefficient_with_scattering_by_density_of_states_microvolt_per_K": {"300 K": 64, "600 K": 66, "900 K": 68}, "undoped_seebeck_coefficient_by_axis_microvolt_per_K": {"best conducting": {"300 K": 18, "600 K": -8, "900 K": -15}, "second": {"300 K": 9, "600 K": 16, "900 K": 13}, "third": {"300 K": 71, "600 K": 129, "900 K": 140}}, "undoped_conductivity_over_relaxation_time_1e18_per_ohm_m_s": {"300 K": 4.6, "600 K": 9.6, "900 K": 17}, "undoped_conductivity_over_relaxation_time_by_axis_1e18_per_ohm_m_s": {"best conducting": {"300 K": 6.3, "600 K": 13, "900 K": 21}, "second": {"300 K": 6.1, "600 K": 12, "900 K": 20}, "third": {"300 K": 1.5, "600 K": 4.3, "900 K": 8.4}}, "undoped_carriers_of_each_sign_per_cm3": {"300 K": 3.2e+19, "600 K": 8.4e+19, "900 K": 1.7e+20}, "fermi_level_below_the_valence_band_top_eV": {"300 K": [0.08, 0.09, 0.15, 0.41], "600 K": [0.1, 0.1, 0.14, 0.4], "900 K": [0.12, 0.13, 0.15, 0.39]}, "conductivity_mass_in_electron_masses": {"300 K": [0.28, 0.29, 0.34, 0.55], "600 K": [0.36, 0.36, 0.39, 0.56], "900 K": [0.43, 0.43, 0.45, 0.57]}, "seebeck_mass_in_electron_masses": {"300 K": [0.51, 0.52, 0.68, 0.91], "600 K": [0.71, 0.71, 0.76, 0.95], "900 K": [0.82, 0.82, 0.84, 0.98]}, "highest_power_factor_over_relaxation_time_1e10_W_per_m_K2_s": {"300 K": 6.7, "600 K": 18, "900 K": 33}, "doping_at_that_power_factor_per_cm3": {"300 K": 2e+20, "600 K": 4e+20, "900 K": 1e+21}, "seebeck_coefficient_at_that_power_factor_microvolt_per_K": {"300 K": 66, "600 K": 83, "900 K": 81}, "overlap_of_these_bands_eV": 0.1}, "ground_state": {"method": "r²SCAN+rVV10", "program": "dft", "energy_above_hull_meV_per_atom": 20, "magnetic_order": "none"}, "notes_on_the_results": {"notes": ["The undoped crystal's own electrons and holes change the coefficient by 10 μV/K or more up to 10¹⁹ per cm³ at 300 K, up to 10²⁰ at 600 K and up to 10²⁰ at 900 K, and the second set's often at heavier doping and lower temperature too. Those values hang on the overlap, and on giving electrons and holes the same relaxation time. r²SCAN can close a real gap. HSE06 gives these bands a gap of 0.23 eV.", "The bands have an overlap of 0.10 eV, against a gap or overlap of under 0.05 eV without spin–orbit coupling. A narrow gap or an overlap can change much with the method, and these results with it.", "Within 0.3 eV of their top, the valence bands have maxima at Γ (one valley) and at Γ (one valley, 0.06 eV lower).", "If the real crystal has a gap, even HSE06 may leave it too narrow or closed, since the structure was relaxed without one, which can move the bonds that set it.", "The undoped values hang on the overlap, and the coefficient above all on the assumption that electrons and holes have the same relaxation time.", "The highest power factor is sought among the dopings of 10¹⁷ to 10²¹ per cm³ that give the coefficient the carriers' own sign, and leave the Fermi level within 0.5 eV of the overlap. At 900 K it is still rising at one of those limits. At 300, 600 and 900 K its coefficient is under 100 μV/K in size, so the carriers' own conduction of heat would leave a poor thermoelectric.", "The remaining notes are on the crystal's structure and ground state.", "The ground state's bands, in r²SCAN+rVV10, touch or overlap only slightly, and that functional can close a real gap."]}, "run_times": {"this_property": ["r²SCAN single point, 2 runs (6 atoms): 7 s (60 k-points) and 23 s (576 k-points) on 4 vCPUs (AMD EPYC).", "r²SCAN single point with band energies, 2 runs (6 atoms, 288 k-points): 11 s (bands at 436 k-points) and 25 s (bands at 1,422 k-points) on 16 vCPUs (AMD EPYC).", "r²SCAN single point with band energies (6 atoms, 288 k-points, bands at 25 k-points): 13 s on 4 vCPUs (AMD EPYC).", "r²SCAN+SOC single point with band energies, 4 runs (6 atoms, 360 k-points): from 18 s (bands at 35 k-points) to 40 s (bands at 297 k-points) on 16 vCPUs (AMD EPYC), summing to 1.8 min.", "BoltzTraP2, band interpolation and Boltzmann transport (6 atoms, 7 bands, 630 irreducible k-points): 48 s on 4 vCPUs (AMD EPYC).", "BoltzTraP2, band interpolation and search for valleys (6 atoms, 7 bands, 630 irreducible k-points): 39 s on 4 vCPUs (AMD EPYC).", "Together these used 47 vCPU-minutes."]}}